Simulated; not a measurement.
{"formula": "Co3PdPt4", "space_group": "Cmmm", "property": "plasma frequency and Fermi velocity", "method": {"name": "r²SCAN", "program": "The DFT code and BoltzTraP2 26.3.1", "known_error": "In our tests on 28 metals, its plasma frequencies missed the measured ones by 13% in the median and were mostly too high, most of all in the magnets Fe and FeSn, at 1.7 and 2.6 times the measured."}, "notes": ["BoltzTraP2 interpolated the bands from 1969 irreducible k-points. The sums over the Fermi surface are at 300 K, without spin–orbit coupling. The plasma frequency is Drude's, unscreened. All electrons are taken to have one mean free path λ, which isn't calculated. Correlations that make electrons heavier are left out.", "These are the figures of the magnetic order that is given, and can change much with that order.", "The remaining notes are on the crystal's structure and ground state.", "r²SCAN puts the magnetic metals Cr, Fe and Co too low in energy beside many of their compounds, so one that has been made can seem unstable, most of all where that element is among its competing phases.", "r²SCAN can give a metal moments that are too large, or that the real one lacks, and can choose the wrong order."], "values": {"plasma_frequency_eV": 5.47, "rms_fermi_velocity_1e5_m_per_s": 5.04, "resistivity_times_mean_free_path_1e-16_ohm_m2": 10.2, "lowest_plasma_frequency_eV": 4.92, "highest_plasma_frequency_eV": 5.84, "resistivity_times_mean_free_path_along_best_axis_1e-16_ohm_m2": 9.25, "resistivity_times_mean_free_path_along_worst_axis_1e-16_ohm_m2": 12.4, "spin_polarisation_of_current_percent": 46}, "structure": {"cell": {"a": 7.576, "b": 7.731, "c": 3.806}, "sites": [["Co", "2a", 0, 0, 0], ["Co", "4j", 0, 0.2485, 0.5], ["Pd", "2b", 0.5, 0, 0], ["Pt", "4e", 0.25, 0.25, 0], ["Pt", "4h", 0.2379, 0, 0.5]], "relaxed_in": "r²SCAN", "starting_structure": "a calculated one from the Open Quantum Materials Database"}, "ground_state": {"method": "r²SCAN", "program": "dft", "energy_above_hull_meV_per_atom": 19, "magnetic_order": "ferromagnetic"}, "notes_on_the_results": {"notes": ["The plasma frequency is 5.84 eV along c, 5.62 along b and 4.92 along a, with a root mean square of 5.47.", "The resistivity times λ is 9.25 × 10⁻¹⁶ Ω m² along c, 9.60 along b and 12.4 along a, with a harmonic mean of 10.2.", "The mean plasma frequency is 4.68 eV for the majority spin and 2.84 eV for the minority spin, which add in squares. In these sums the two spins have 0.17 and 0.46 states per eV and atom, with root-mean-square velocities of 8.23 and 3.07 × 10⁵ m/s. With one relaxation time, the current's spin polarisation is 46%, in favour of the majority spin."]}, "run_times": {"this_property": ["r²SCAN single point with band energies, 12 runs (8 atoms, 800 k-points, spin-polarised): from 23 s (bands at 394 k-points) to 42 s (bands at 382 k-points) on 16 vCPUs (AMD EPYC), summing to 5.8 min.", "BoltzTraP2, band interpolation and Boltzmann transport, 4 runs (8 atoms): from 30 s (17 bands, 124 irreducible k-points) to 54 s (18 bands, 1,969 irreducible k-points) on 4 vCPUs (AMD EPYC), summing to 2.6 min.", "Together these used 1.7 vCPU-hours."]}}